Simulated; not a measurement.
{"material": "amorphous HfAl₂O₅", "defect": "As in place of Hf", "method": "These results are calculated by density functional theory, in the hybrid HSE06 unless a key names another functional. The film is modelled by 6 periodic cells, with no surface, which were chosen from 8 for a low energy and a wide gap. First the learned potential PET-MAD-S 1.6 quenched them from the melt at about 70 K/ps, with springs to keep hot anions from pairing. r²SCAN then aged each by keeping whichever of over 100 local disturbances lowered it, and r²SCAN+rVV10 relaxed it to zero stress. Plain r²SCAN then relaxed its atoms once more. Each site is a random Hf atom of a cell. The film only relaxes about the defect, and isn't melted or annealed with it, so an impurity that was there during growth may be bonded otherwise. Our plane-wave PAW DFT code relaxed each charge at fixed volume and spin, first in r²SCAN (500 eV) from distorted starts and from the neighbouring charges' structures, and then in HSE06 (450 eV) from the best of those, at the k-point (¼, ¼, ¼), with Γ too for the band edges. Spin–orbit coupling and zero-point motion are left out. Charged cells have Kumagai and Oba's correction, and vertical levels that of Gake et al., both in our own code, with the film's dielectric constants from perturbation theory in r²SCAN, at Γ in one to three of its cells.", "known_error": "In our tests, mostly on vacancies, H and main-group guests in oxides and nitrides, a site's thermodynamic level in HSE06 moved by 0.05 eV in VASP at the same structures (root mean square), by 0.2 in a cell four times as large, and by 0.2 with 60% more starts, which moved a mean of six sites by 0.1. Most hardly moved, and a few by 1 eV or more. Those starts moved HSE06's vertical levels by 0.4 eV, and formation energies in both HSE06 and r²SCAN by 0.2, apart from two sites in Si₃N₄. Where we compared them, HSE06's gaps of such cells lay from about 1.5 eV under measured ones (SiO₂ and AlN) to about 1 over (Nb₂O₅), so whether a level near an edge is in a real film's gap isn't settled.", "check_against_measurements": "In HSE06, eleven vertical levels in amorphous oxides were 0.9 eV from measured absorption, photoemission and detrapping energies (root mean square), which misses our bar of 0.6, though an absorption also has the attraction that these leave out. The error in a change was 1.2 eV, against 2.1 for predicting none. HSE06's thermodynamic levels in two silicate glasses failed against redox potentials in melts: under 80% of pairs were in order, and changes were worse than predicting none. A melt compensates each charge and these cells don't, and the errors follow the defect's charge, by about 1 eV for each unit.", "definitions": "A level is the Fermi level at which two relaxed charges are equal in energy, whatever barrier lies between them. A vertical level keeps the atoms of its first charge, and has no attraction between electron and hole. Each method's edges are its own highest filled and lowest empty levels of the same cell with nothing added. They can be tail states, and they and the film's own traps can lie on the miscoordinated atoms that a fast quench leaves. U is the level at which a charge gains an electron less that at which it loses one. It is given only at sites where every carrier is on or beside the defect, and the spin on the As changes in both steps with no bond between anions made or broken, so its mean needn't be the difference of the mean levels. A carrier counts as spread if under about half of it lies in a sphere of 15 atoms' volume. So small a cell can't hold a shallow, hydrogen-like state. A state with no unpaired electron is spin-restricted. Each method has its own state of each charge, which is the lowest that it found, except that one with a spread carrier has to be 0.7 eV lower to count, and one with a carrier trapped elsewhere 0.5 eV. Charges that weren't tried can be lower, as the film itself can trap further carriers. A bond is any contact within 0.45 Å of the covalent radii's sum that no third atom bridges at over 80°. Formation energies have the Fermi level at the method's own valence edge, and exchange atoms with black As and hcp Hf. They leave out what the glass itself gained, where undoing the defect shows a gain. If the As held all the change, its formal valence would be the charge plus 4. An atom's spin or share is that in its Voronoi cell.", "charges_tried": ["+1", "0", "−1"], "site": "4 of 6", "place_angstrom": [6.69, 8.68, 10.14], "bonds_of_the_Hf_that_was_there_in_r2scan": "O at 2.02, O at 2.05, O at 2.07, O at 2.07, O at 2.13, O at 2.25 Å", "the_host_cells_atoms_by_number_of_bonds_in_r2scan": {"Al": {"4": 11, "5": 14, "6": 3}, "Hf": {"5": 1, "6": 5, "7": 7, "8": 1}, "O": {"3": 56, "4": 14}}, "structure_before_relaxing_made_from_the_r2scan_host": {"lattice_angstrom": [[10.934, -0.14, -0.253], [-0.141, 10.723, 0.307], [-0.256, 0.307, 10.741]], "positions_angstrom": {"Al1": [0.9, 2.64, 5.91], "Al2": [6.84, 1.38, 4.79], "Al3": [3.0, 7.56, 7.32], "Al4": [10.13, 5.94, 3.9], "Al5": [8.46, 6.09, 8.1], "Al6": [3.9, 10.09, 0.85], "Al7": [1.89, 6.0, 2.63], "Al8": [7.35, 5.9, 5.12], "Al9": [3.39, 3.3, 1.44], "Al10": [8.33, 7.01, 1.86], "Al11": [2.04, 9.38, 3.43], "Al12": [5.08, 3.22, 9.23], "Al13": [4.95, 5.26, 10.71], "Al14": [5.94, 6.22, 2.27], "Al15": [8.97, 0.22, 1.01], "Al16": [9.82, 8.04, 5.86], "Al17": [10.55, 1.04, 7.69], "Al18": [1.89, 9.73, 9.58], "Al19": [10.2, 8.96, 8.16], "Al20": [4.28, 7.53, 0.59], "Al21": [4.8, 0.83, 2.6], "Al22": [3.01, 4.69, 5.43], "Al23": [5.06, 3.91, 3.64], "Al24": [5.84, 6.25, 7.98], "Al25": [6.7, 0.94, -0.03], "Al26": [0.56, 5.75, 6.93], "Al27": [4.24, 2.04, 6.36], "Al28": [8.37, 3.32, 3.87], "Hf29": [4.0, 7.22, 4.4], "Hf30": [5.2, 9.39, 6.72], "Hf31": [0.33, 3.38, 2.32], "Hf32": [2.12, 2.41, 9.11], "Hf33": [7.44, 0.82, 7.65], "Hf34": [1.56, 6.05, 10.22], "Hf35": [10.25, 0.5, 3.95], "Hf36": [8.27, 3.82, 0.59], "Hf37": [10.69, 8.16, 0.79], "Hf38": [0.94, 0.61, 0.81], "Hf39": [10.09, 3.58, 8.93], "Hf40": [7.44, 9.19, 4.22], "Hf41": [1.86, 10.45, 6.56], "O42": [3.47, 10.21, 2.67], "O43": [1.66, 6.58, 8.1], "O44": [9.22, 10.41, 8.23], "O45": [0.13, 1.85, 9.86], "O46": [1.21, 11.11, 8.51], "O47": [4.93, 4.64, 1.82], "O48": [6.63, 3.05, 3.89], "O49": [6.11, 0.31, 3.58], "O50": [8.25, 7.4, 5.01], "O51": [1.39, 4.44, 6.02], "O52": [7.1, 5.65, 6.84], "O53": [1.16, 10.37, 4.58], "O54": [1.91, 2.19, 1.54], "O55": [6.97, 10.4, 6.09], "O56": [7.01, 7.81, 2.64], "O57": [2.44, 1.8, 5.98], "O58": [3.19, 5.27, 3.77], "O59": [5.22, 0.73, 0.87], "O60": [6.11, 3.84, 10.69], "O61": [9.22, 3.45, 2.39], "O62": [10.06, 10.07, 0.39], "O63": [6.19, 1.78, 9.06], "O64": [8.75, 7.68, 0.3], "O65": [9.27, 7.61, 7.56], "O66": [0.29, 8.8, 9.83], "O67": [1.02, 6.71, 1.07], "O68": [3.43, 6.35, 10.47], "O69": [-0.01, 1.0, 6.14], "O70": [8.74, 4.92, 4.53], "O71": [2.76, 9.15, 8.17], "O72": [6.19, 1.91, 6.39], "O73": [0.29, 9.06, 6.97], "O74": [4.41, 7.23, 2.35], "O75": [7.53, 10.19, 0.2], "O76": [0.53, 2.8, 7.7], "O77": [6.3, 9.81, 8.47], "O78": [2.5, 0.6, 10.35], "O79": [4.18, 0.24, 6.24], "O80": [8.42, 4.79, 9.39], "O81": [3.49, 6.19, 6.14], "O82": [5.21, 9.02, 0.2], "O83": [3.61, 3.36, 10.44], "O84": [7.11, 7.07, 8.9], "O85": [5.04, 4.98, 8.83], "O86": [10.49, 1.15, 1.88], "O87": [10.36, 3.62, 0.23], "O88": [-0.1, 6.77, 5.61], "O89": [3.15, 8.67, 5.77], "O90": [0.32, 2.59, 4.22], "O91": [8.98, 2.14, 7.96], "O92": [8.61, 1.71, 4.59], "O93": [10.08, 5.15, 7.61], "O94": [7.62, 5.42, 1.79], "O95": [0.99, 9.52, 2.05], "O96": [8.11, 1.76, 0.65], "O97": [5.64, 8.34, 5.02], "O98": [4.2, 2.47, 2.83], "O99": [4.32, 3.54, 5.32], "O100": [2.15, 4.62, 1.44], "O101": [9.31, 9.54, 5.07], "O102": [4.77, 7.62, 7.74], "O103": [9.88, 7.18, 2.62], "O104": [5.92, 6.62, 0.36], "O105": [5.86, 5.68, 4.08], "O106": [2.15, 7.62, 3.52], "O107": [1.23, 4.25, 9.55], "O108": [3.85, 2.57, 8.04], "O109": [8.52, 10.3, 2.91], "O110": [0.46, 5.19, 3.32], "O111": [2.63, 8.92, 11.02], "As112": [6.69, 8.68, 10.14]}}, "gap_in_hse06_ev": 5.54, "gap_in_r2scan_ev": 4.41, "levels": [{"charges": "+1/0", "above_valence_edge_in_hse06_ev": 2.97, "below_conduction_edge_in_hse06_ev": 2.56, "above_valence_edge_in_r2scan_ev": 1.95}, {"charges": "0/−1", "above_valence_edge_in_hse06_ev": 1.92, "below_conduction_edge_in_hse06_ev": 3.62, "above_valence_edge_in_r2scan_ev": 1.17}, {"charges": "+1/−1", "above_valence_edge_in_hse06_ev": 2.44, "below_conduction_edge_in_hse06_ev": 3.09, "above_valence_edge_in_r2scan_ev": 1.56}], "vertical_levels": [{"from_charge": "+1", "to_charge": "0", "above_valence_edge_in_hse06_ev": 5.23, "below_conduction_edge_in_hse06_ev": 0.31}, {"from_charge": "0", "to_charge": "+1", "above_valence_edge_in_hse06_ev": 0.57, "below_conduction_edge_in_hse06_ev": 4.96}, {"from_charge": "0", "to_charge": "−1", "above_valence_edge_in_hse06_ev": 3.58, "below_conduction_edge_in_hse06_ev": 1.95}, {"from_charge": "−1", "to_charge": "0", "above_valence_edge_in_hse06_ev": 0.59, "below_conduction_edge_in_hse06_ev": 4.95}], "u_by_charge_in_hse06_ev": {"0": -1.06}, "states_in_hse06": [{"charge": "+1", "unpaired_electrons": 0, "lowest_of_the_charges_tried_at_fermi_levels": "below 2.44 eV", "formation_energy_in_r2scan_ev": 7.43, "correction_included_in_hse06_ev": -0.04, "bonds_of_the_added_As": "O at 1.69, O at 1.77, O at 1.81, O at 1.83, O at 1.86 Å", "unpaired_electrons_tried_in_either_method": [0], "starts": {"HSE06": 1, "r²SCAN": 7}, "largest_force_ev_per_angstrom": 0.038, "relaxed_positions_of_atoms_that_moved_over_0.15_angstrom": {"Al4": [9.98, 6.01, 3.86], "Al10": [8.17, 7.03, 1.7], "Al13": [4.89, 5.08, 10.78], "Al20": [4.53, 7.41, 0.52], "Al24": [5.85, 6.35, 8.13], "O47": [4.88, 4.5, 1.93], "O52": [7.12, 5.82, 6.96], "O59": [5.29, 0.52, 0.86], "O60": [6.1, 3.67, 10.72], "O64": [8.57, 7.87, 0.19], "O75": [7.6, 10.19, -0.06], "O77": [6.51, 9.74, 8.45], "O82": [5.64, 8.67, -0.07], "O84": [7.07, 7.33, 9.03], "O103": [9.77, 7.21, 2.45], "O104": [5.96, 6.29, 0.51], "O110": [0.31, 5.25, 3.27], "O111": [2.97, 8.96, 10.9], "As112": [6.9, 8.88, 9.95]}}, {"charge": "0", "unpaired_electrons": 1, "carriers": "on or beside the defect", "formation_energy_in_r2scan_ev": 9.37, "bonds_of_the_added_As": "O at 1.77, O at 1.78, O at 1.82, O at 2.18 Å", "atoms_with_most_spin": [{"atom": "As112", "spin": 0.32}, {"atom": "O84", "spin": 0.23, "from_the_added_atom_angstrom": 2.2, "bonds": "Al at 1.75, Al at 1.88, As at 2.18 Å"}, {"atom": "O64", "spin": 0.11, "from_the_added_atom_angstrom": 2.5, "bonds": "Al at 1.73, Hf at 1.98 Å"}, {"atom": "O75", "spin": 0.11, "from_the_added_atom_angstrom": 1.8, "bonds": "As at 1.82, Al at 1.89, Al at 1.93 Å"}], "unpaired_electrons_tried_in_either_method": [1], "starts": {"HSE06": 1, "r²SCAN": 11}, "largest_force_ev_per_angstrom": 0.022, "relaxed_positions_of_atoms_that_moved_over_0.15_angstrom": {"Al13": [4.91, 5.11, 10.78], "Al20": [4.42, 7.42, 0.54], "Al25": [6.69, 1.24, -0.03], "O60": [6.1, 3.62, 10.76], "O64": [8.89, 7.57, 0.26], "O75": [7.49, 10.34, 0.06], "O82": [5.38, 8.9, 0.07], "O84": [7.08, 7.23, 8.93], "O104": [5.92, 6.38, 0.46], "O111": [2.82, 8.9, 10.95], "As112": [6.72, 9.07, 10.04]}}, {"charge": "−1", "unpaired_electrons": 0, "carriers": "on or beside the defect", "lowest_of_the_charges_tried_at_fermi_levels": "above 2.44 eV", "formation_energy_in_r2scan_ev": 10.54, "correction_included_in_hse06_ev": 0.33, "bonds_of_the_added_As": "O at 1.79, O at 1.81, O at 1.84 Å", "unpaired_electrons_tried_in_either_method": [0, 2], "starts": {"HSE06": 1, "r²SCAN": 17}, "largest_force_ev_per_angstrom": 0.049, "relaxed_positions_of_atoms_that_moved_over_0.15_angstrom": {"Al25": [6.65, 1.42, 0.01], "O60": [6.09, 3.69, 10.75], "O62": [9.93, 9.96, 0.53], "O64": [9.16, 7.07, 0.23], "O67": [1.18, 6.73, 1.08], "O75": [7.42, 10.55, 0.13], "O77": [6.22, 9.93, 8.59], "O96": [8.21, 1.9, 0.68], "O104": [5.9, 6.45, 0.46], "O111": [2.8, 8.93, 10.96], "As112": [6.71, 9.22, 10.21]}}]}